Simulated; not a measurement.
{"formula": "Sr2(NO3)(OH)3", "space_group": "P-62m", "property": "point defect", "of": {"defect": "Li on Sr's site"}, "method": {"name": "DD-RSH-CAM supercell at one k-point, with the atoms held where r²SCAN left them after a search in PBEsol, and corrected for its size", "program": "VASP 6.6.1, with our DFT code for the band gap and the permittivities, and pydefect 0.10.1 for the correction", "known_error": "Four deep acceptors' levels were 0.4 to 1.2 eV deeper than measured."}, "notes": ["Charges from +3 to −1 were calculated, in a supercell of 72 atoms whose images lie 9.7 Å apart. There, at one mean-value k-point, away from Γ, VASP relaxed 15 defect structures with PBEsol, and then, with r²SCAN, the best at each charge that the defect held. A relaxation stops, often at its first step in the second functional, once it is predicted to gain under 4 meV more in the first or 8 meV in the second, and that gain is counted. One that runs out of steps may have up to 50 meV left. The size correction (after Kumagai and Oba) uses a static permittivity of 7.8 to 8.8 by axis.", "VASP then ran DD-RSH-CAM on four of the defect's structures and on the perfect cell, with the atoms held. Those are the states that were stable in r²SCAN or might become so, and the hybrid hasn't tested any other charge. The valence-band top is the perfect cell's highest level, moved by r²SCAN's step from its k-point to the true top, and the gap of 7.5 eV is DD-RSH-CAM's by our DFT code. DD-RSH-CAM's share of exact exchange falls from 100% at short range to 37% at long range, which is the inverse of the crystal's electronic permittivity, and is half way between at 0.3 Å.", "This Li has no valence electron left to give once the defect's charge is −1, so at +1 the further holes are on the host's atoms. Only the nearest neighbours are listed, so longer bonds may be left out.", "The remaining notes are on the crystal's structure and ground state.", "The gap in r²SCAN is typically 20 to 30% too narrow, by our tests."], "caution": "Some of these results are doubtful; see the notes after them.", "values": {"host_band_gap_eV": 7.53, "stable_charges": [1, 0, -1], "further_charges_may_be_stable": true, "transition_levels": [{"charges": "+1/0", "above_valence_band_eV": 1.63, "below_conduction_band_eV": 5.9}, {"charges": "0/-1", "above_valence_band_eV": 3.01, "below_conduction_band_eV": 4.52}]}, "structure": {"cell": {"a": 6.596, "c": 3.555}, "sites": [["Sr", "2c", "1/3", "2/3", 0], ["N", "1a", 0, 0, 0], ["H", "3g", 0.3082, 0, 0.5], ["O", "3f", 0.8102, 0, 0], ["O", "3g", 0.4543, 0, 0.5]], "relaxed_in": "r²SCAN", "starting_structure": "a measured one from the Crystallography Open Database"}, "ground_state": {"method": "r²SCAN", "program": "our DFT code", "energy_above_hull_meV_per_atom": 0, "magnetic_order": "none"}, "notes_on_the_results": {"notes": ["As the Fermi level rises through the gap, the defect's charge goes from +1 to 0, then −1. (+1/0) lies 1.63 eV above the valence-band top and 5.90 eV below the conduction-band bottom. (0/−1) lies 3.01 eV above the valence-band top and 4.52 eV below the conduction-band bottom.", "Counting from the valence-band top, the study from r²SCAN's energies, in HSE06's gap of 4.7 eV, has (0/−1) at 1.90 eV. That puts (0/−1) 2.84 eV below HSE06's conduction-band bottom. That study's energy at a charge of 0 isn't plain r²SCAN's, whose self-interaction tends to spread a carrier. The trapped hole's energy is taken from its orbital, as calculated in the same structure without that carrier.", "At a charge of −1, it has 3 O at 1.99 Å and 5 H at 2.26 to 3.06 Å, where Sr had 9 O at 2.62 to 2.80 Å and 6 H at 2.90 Å (of which 1 H is now 3.41 Å away and 6 O are now 2.86 to 3.80 Å away), and lies 1.1 Å off the site. At a charge of 0, with one unpaired electron and 94% of the atoms' spin on one O, it has 3 O at 1.94 to 2.00 Å and 5 H at 2.24 to 2.90 Å, where Sr had 9 O at 2.62 to 2.80 Å and 6 H at 2.90 Å (of which 1 H is now 3.55 Å away and 6 O are now 2.83 to 3.82 Å away), and lies 1.1 Å off the site, and one H atom has moved 0.8 Å towards the defect's site. At a charge of +1, it has 5 O at 1.94 to 2.80 Å and 6 H at 2.21 to 3.08 Å, where Sr had 9 O at 2.62 to 2.80 Å and 6 H at 2.90 Å (of which 4 O are now 2.85 to 3.56 Å away), and lies 1.1 Å off the site, and one O atom has moved 2.0 Å towards the defect's site, and two O have formed a bond of 1.44 Å.", "At a charge of +1, DD-RSH-CAM leaves a force of 4.1 eV/Å, net of any in the perfect cell, on an atom, so that state might gain up to some tenths of an eV by relaxing. With self-interaction taken out, the study in r²SCAN traps a hole 1.90 eV from the valence-band top, at a charge of 0. Methods can differ by half an eV or more on such a carrier, even on one structure.", "No starting structure put a second hole into the first one's distortion, so a state with two may lie lower than any here, which would deepen its level or add one.", "In the study in r²SCAN, the last hole at a charge of +1 is bound hardly more deeply, if at all, than one that traps itself in the perfect crystal, which gains 0.91 eV with its self-interaction avoided. So it may belong or pass to the host, and that charge may not be stable. In our tests on nine oxides of Zn, Cd or main-group metals, DD-RSH-CAM's gap was always wider than the measured one, by 0.7 eV on average. So this gap may be too wide, and levels may lie nearer one edge or both than is given."]}, "run_times": {"this_property": ["Our DFT code, r²SCAN DFPT permittivity and Born charges with their ground state (12 atoms, 112 k-points, further k-points of its own for the field's response): 10 s on 16 vCPUs (AMD EPYC).", "Our DFT code, RPA@r²SCAN dielectric matrix at one q-point with its ground state (12 atoms, 12 k-points, 1,203 empty bands, 150 eV screening cutoff): 18 s on 16 vCPUs (AMD EPYC).", "Our DFT code, DD-RSH-CAM single point (12 atoms, 54 k-points): 16 s on 16 vCPUs (Intel Xeon).", "Our DFT code, DD-RSH-CAM's screened stand-in single point with band energies (12 atoms, 54 k-points, bands at 2 k-points): 25 s on 16 vCPUs (Intel Xeon).", "Our DFT code, r²SCAN single point (12 atoms, 112 k-points): 6 s on 4 vCPUs (AMD EPYC).", "Our DFT code, HSE06 single point with band energies (12 atoms, 54 k-points, bands at 2 k-points): 23 s on 16 vCPUs (AMD EPYC).", "Our DFT code, r²SCAN single point with band energies (12 atoms, 200 k-points, bands at 4 k-points): 7 s on 4 vCPUs (AMD EPYC).", "Our DFT code, r²SCAN DFPT Γ-point phonons, permittivity and Born charges with their ground state (12 atoms, 112 k-points, further k-points of its own for the field's response): 17 s on 16 vCPUs (AMD EPYC).", "pydefect, finite-size charge corrections, 27 runs: 2 to 6 s each on 4 vCPUs, summing to 80 s.", "Its runs, timed or not, include those on the perfect crystal, and the semilocal search for the defect's structures."]}}